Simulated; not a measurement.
{"fragment": "SiH3SiH2", "formula": "Si2H5", "covered_by": "CH2CHCH2*, 7 in the cell, or 6.3 a nm²", "face": "CoSi₂(111)", "about": "Part of a network of reactions for the thermal atomic layer deposition of CoSi2 on itself. The slab was cut from the crystal at rev-vdW-DF2's lattice (a = 5.349 Å), and is 10.7 Å thick, with its lowest 50% of atoms held and Si outermost. In rev-vdW-DF2 it had the lowest surface energy of 18 endings of 9 low-index faces that aren't polar, each in its smallest cell, at chemical potentials midway between those of the film's equilibria with its two neighbouring solids. In rev-vdW-DF2's tests of this slab with Cl, CO and an adatom, a finer k-mesh than the energies' moved an energy of adsorption by up to 0.02 eV (1.6%), a wider cell (where the site was the same) by 0.01 eV (1.2%), and more held layers by 0.09 eV (7.5%), where the percentages are of those energies' mean size.", "method": "Plane-wave PAW DFT in our DFT code. rev-vdW-DF2 made the structures and vibrations, from starts that learned potentials proposed, and r²SCAN+rVV10, optB88-vdW and RPBE are single points on those structures. optB88-vdW is close kin to rev-vdW-DF2, so their agreement shows little. RPBE has no dispersion, so it binds large fragments too weakly, to the slab and to each other. A star marks what is adsorbed. Energies are electronic, with no zero-point energy unless they say so. PET-MAD ran with D3 dispersion. The slab is Co36Si72, with its lowest 54 atoms held, in a cell of 1.12 nm² by 30 Å, with a dipole correction. Its k-mesh is 2×2 shifted for structures and 3×3 shifted for energies, which are extrapolated from a Gaussian smearing of 0.2 eV. Each energy had a search for lower electronic states. rev-vdW-DF2's also tested for a magnet, and the other methods have spin only where it found one. In a bond or a structure the slab's atoms are marked (s) and the layer's (l), and z is from the slab's highest atom under the layer alone. Atoms count as bonded within 1.22 times the sum of their covalent radii plus 0.1 Å, and hollows of different stacking aren't told apart. Wavenumbers are with the slab held still, so by the reduced mass the stretch of a bond to one of its atoms is too low, by up to about half where that atom is much the lighter. The layer is held still too, so the stretch of a heavy atom's bond to one of its light atoms can be several times too low. The layer's copies are spectators, and whatever the equation names is added to them. Every structure has that same count, which stay whole on the slab but are arranged anew, and its energy is taken against the layer alone, as its own search arranged it, which needn't be the lowest way. What is added can squeeze the spectators into the rest of a small cell, which can cost more than on a wide face at this coverage. Only a metal atom that is added, bare or in a complex, may bond to spectators, and not if one of its ligands is their like. Any other bond to one counts as another species, and so as another step. Whether such a layer would form, or last at a process's temperature, isn't tested here.", "the_layer_alone_in_rev-vdW-DF2": {"copies_by_their_bonds": {"C to 1 Si": 5, "C to 1 Co; C to 1 Si (×2)": 2}, "it_rebuilds_the_face": "It moves atoms of the slab by up to about 0.9 Å."}, "known_errors": ["Against 9 binding energies of H, O and small molecules on Ru, Rh and Ir, derived from measurements, the mean absolute error was 0.33 eV (29% of the mean size) in rev-vdW-DF2, 0.49 (43%) in r²SCAN+rVV10, 0.33 (29%) in optB88-vdW and 0.29 (25%) in RPBE. In rev-vdW-DF2, all of them were too strong. RPBE's error is mostly that of NH₃ and two alkanes, which it binds too weakly or not at all. In rev-vdW-DF2, 7 differences between them of over 0.2 eV (0.61 on average) were 25% off, and 100% had the right sign. So rev-vdW-DF2 missed our pass mark (0.2 eV and 25%, with differences under 50% off and 85% right in sign). Trends between faces are barely tested. No measured case had a halogen, a precursor or a large ligand, or was on Mo or a compound.", "That check is of clean faces. Among spectators only two values were checked, water's binding among O on Ru and CO's barrier to burning among O on Rh (with 0.44 of a layer, against the measured 0.5), and the mean absolute error was 0.18 eV (20% of the mean size) in rev-vdW-DF2, 0.33 (37%) in r²SCAN+rVV10, 0.18 (21%) in optB88-vdW and 0.27 (30%) in RPBE. These are too few for a pass.", "A lower arrangement may exist. A fragment that is no step's reactant has seldom had such a start.", "Of 161 random states and tops on covered faces, a search twice as long from another seed found one lower by over 0.1 eV for 29 (18%), by 1.12 eV at most, and only a higher one for 25. It found one for 1 of the 2 that had none.", "In 14 random cases with no spin in the narrower cells, VASP's r²SCAN+rVV10 gave the saddles' heights over their two ends within 0.008 eV of this program's on average (1.0% of their mean size), and 0.04 eV at worst."], "search": "The learned potential PET-MAD relaxed 121 starts, and then 128 changes to the lowest. One more had DFT's state on the clean face, held while the spectators settled. Some were set aside, as two spectators came within bonding distance (26 starts); it bonded to a spectator (20 starts); a spectator broke up (17 starts); a spectator rose out of contact with the slab (15 starts); it broke up (2 starts); one of the slab's atoms left its site (2 starts). Another learned potential relaxed the lowest again. DFT relaxed 4 of the proposed structures.", "reaction": "2 SiH4(g) → SiH3SiH2* + 1.5 H2(g)", "its_energy_eV": {"covered": {"rev-vdW-DF2": 0.76, "r²SCAN+rVV10": 0.81, "optB88-vdW": 0.62, "RPBE": 1.85, "range": "1.23 eV, 122% of their mean size (0.19 eV without RPBE)", "signs": "agree"}, "clean": {"rev-vdW-DF2": -1.31, "r²SCAN+rVV10": -1.72, "optB88-vdW": -1.04, "RPBE": -0.53}}, "rise_from_the_clean_face_eV": {"rev-vdW-DF2": 2.07, "r²SCAN+rVV10": 2.53, "optB88-vdW": 1.66, "RPBE": 2.39, "range": "0.87 eV, 40% of their mean size (0.87 eV without RPBE)", "signs": "agree"}, "in_rev-vdW-DF2": {"bonded": "Si to 1 Si", "bonded_on_the_clean_face": "Si to 1 Co and 1 Si (×2); H to 1 Co and 1 Si", "bonds_to_the_slab_Å": {"Si1–Si(s)": [2.46]}, "own_bonds_Å": {"Si1–H2": 1.48, "Si1–H3": 1.49, "Si1–Si4": 2.36, "Si4–H5": 1.49, "Si4–H6": 1.5, "Si4–H7": 1.5}, "bader_charge_e": -0.01, "bader_charges_e": {"Si1": 1.28, "H2": -0.63, "H3": -0.64, "Si4": 1.92, "H5": -0.65, "H6": -0.65, "H7": -0.65}, "work_function_eV": {"the_layer_alone": 4.17, "with_it": 4.42}, "wavenumbers_cm-1": "67 109 132 170 202 238 375 427 477 509 666 735 846 899 911 917 2121 2144 2156 2166 2271", "to_the_nearest_spectators_Å": ["H3–H(l) 1.59", "H2–H(l) 1.92", "Si1–H(l) 2.26"], "structure_Å": "Si1 0.00 0.00 2.43; H2 -1.38 0.51 2.58; H3 0.83 1.12 2.95; Si4 0.44 -1.43 4.25; H5 -0.44 -2.63 4.39; H6 0.25 -0.57 5.47; H7 1.86 -1.89 4.24; Si(s) 0.30 -0.19 0.00; H(l) 1.81 2.11 2.17; H(l) -3.22 0.82 2.12; H(l) 0.87 -1.91 1.60"}, "notes_on_the_results": {"doubts": ["SiH3SiH2*, with the layer, moves an atom of the slab by about 0.97 Å, so it doesn't simply lie on the face as that was cut.", "SiH3SiH2* on the clean face is 0.34 eV higher in rev-vdW-DF2 in the lowest pose found with no bond past the usual limit."]}, "run_times": ["a search for a fragment's layers with the learned potential PET-MAD (196 atoms): 9,457 s on 16 vCPUs (AMD EPYC).", "anneals by molecular dynamics, and relaxations with a learned potential, and not DFT (164 atoms): 122 s on one shared H100.", "relaxations with a learned potential, and not DFT, 2 runs (164 to 171 atoms): 2 s each on one shared H100.", "rev-vdW-DF2 relaxation of a slab in our DFT code, 9 runs (164 to 171 atoms): 166 to 284 s each on 16 vCPUs (AMD EPYC, Intel Xeon).", "rev-vdW-DF2 single point on a slab in our DFT code, with a search for lower electronic states, 3 runs (164 to 171 atoms): 62 to 554 s each on 16 vCPUs (AMD EPYC).", "a search for a fragment's poses with the learned potential PET-MAD (115 atoms): 325 s on 16 vCPUs (AMD EPYC).", "a search for a fragment's poses among spectators with the learned potential PET-MAD (171 atoms): 4,703 s on 16 vCPUs (Intel Xeon).", "a search for spectators' places around a held fragment with the learned potential PET-MAD (171 atoms): 939 s on 16 vCPUs (AMD EPYC).", "r²SCAN+rVV10 single point on a slab in our DFT code, with a search for lower electronic states, 2 runs (164 to 171 atoms): 289 to 314 s each on 16 vCPUs (AMD EPYC).", "optB88-vdW single point on a slab in our DFT code, with a search for lower electronic states, 2 runs (164 to 171 atoms): 78 to 96 s each on 16 vCPUs (AMD EPYC).", "RPBE single point on a slab in our DFT code, with a search for lower electronic states, 2 runs (164 to 171 atoms): 72 to 137 s each on 16 vCPUs (AMD EPYC, Intel Xeon).", "rev-vdW-DF2 force constants of an adsorbate by finite differences in our DFT code, 2 runs (171 atoms): 386 to 1,393 s each on 16 vCPUs (AMD EPYC, Intel Xeon)."]}